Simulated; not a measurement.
{"formula": "Cu2MgSiSe2S2", "space_group": "C2", "property": "large polarons", "method": {"name": "r²SCAN, by Fröhlich's model and Feynman's solution of it, from the band masses, the Born charges and the vibrations at Γ", "program": "dft", "known_error": "In our tests on six simple semiconductors and halides, the electrons' coupling lay within 20% of the value that follows from measurements in five (listed by Devreese, arXiv:cond-mat/0004497) and was half of it in CuCl (whose measured phonon we took from memory), and holes, edges of d or f bands and compounds of Pb, Bi or Po weren't tested."}, "notes": ["Spin–orbit coupling is left out. Where an edge is made of the levels of Se, other than s levels, it can change that carrier's mass severalfold, and the other values change with the mass.", "Masses are in electron masses, at the polar phonons' energy from each band edge, and α is the Fröhlich coupling. The model leaves out short-range forces, which can trap a carrier whatever its α.", "Here k is in the reciprocal vectors of the cell that is given.", "The remaining notes are on the crystal's structure and ground state.", "r²SCAN puts Cu's and Ag's filled d levels too high, so such a compound's gap is typically 0.6 to 1.1 eV too narrow, and can close."], "values": {"electron_frohlich_coupling": 0.332, "electron_polaron_binding_meV": 14, "electron_polaron_mass_m_e": 0.23, "hole_frohlich_coupling": 0.697, "hole_polaron_binding_meV": 29, "hole_polaron_mass_m_e": 1.2, "mean_longitudinal_polar_phonon_meV": 41}, "structure": {"cell": {"a": 11.84, "b": 5.529, "c": 5.541, "beta": 117.09}, "sites": [["Cu", "4c", 0.2504, 0, 0.2787], ["Mg", "2a", 0, 0.5118, 0], ["Si", "2b", 0, 0.9853, 0.5], ["Se", "4c", 0.1303, 0.2221, 0.8578], ["S", "4c", 0.1239, 0.7693, 0.3985]], "relaxed_in": "r²SCAN", "starting_structure": "a calculated one from the Open Quantum Materials Database"}, "ground_state": {"method": "r²SCAN", "program": "dft", "energy_above_hull_meV_per_atom": 22, "magnetic_order": "none"}, "notes_on_the_results": {"notes": ["ε∞ is 6.59 and ε₀ is 8.77, and 1/ε∞ − 1/ε₀, as a mean over directions, is 0.0377. The longitudinal polar modes that screen most lie between 22 and 63 meV.", "Electrons, at Γ: the conductivity mass is 0.22, and α uses ⟨√m⟩² = 0.22. Summed over the polar modes, α is 0.33, and with a mean phonon of 41 meV the length √(ħ/2mω) is 20.6 Å. The polaron is bound by 13.5 meV, and its mass is 0.23.", "Holes, at Γ: the conductivity mass is 1.0, and α uses ⟨√m⟩² = 0.97, over 2 bands. Summed over the polar modes, α is 0.70, and with a mean phonon of 41 meV the length √(ħ/2mω) is 9.8 Å. The polaron is bound by 28.6 meV, and its mass is 1.2. By direction and band, the masses run from about 0.30 to 3.1 or more, so one mass stands for them only roughly. Another valley at the zone-boundary point k = (0.5, 0.5, −0.5), 0.15 eV further from the gap, is left out."]}, "run_times": {"this_property": ["r²SCAN DFPT Γ-point phonons, permittivity and Born charges with their ground state (8 atoms, 96 k-points, further k-points of its own for the field's response): 3.7 min on 4 vCPUs (Intel Xeon Platinum 8175M).", "r²SCAN single point with band energies, 4 runs (8 atoms, 60 k-points): from 19 s (bands at 22 k-points) to 43 s (bands at 105 k-points) on 4 vCPUs (AMD EPYC), summing to 1.7 min.", "Together these used 21 vCPU-minutes."]}}